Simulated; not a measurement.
{"formula": "SbO2F", "space_group": "Pnna", "property": "Mössbauer parameters", "of": {"nucleus": "121Sb"}, "method": {"name": "r²SCAN", "program": "dft", "known_error": "In our tests its isomer shifts missed 16 measured ones by 0.5 mm/s on average, and its quadrupole couplings missed 83 measured ones of various elements, three of them Sb's, by 10% in the median."}, "notes": ["The parameters are for atoms at rest. Velocities are for the γ ray of 37.13 keV. The coupling is eQVzz, for the ground level's tabulated quadrupole moment Q of −543 mb (Stone, IAEA, INDC(NDS)-0833, 2021).", "The isomer shift is against InSb, from the density at the nucleus by a straight line that is fitted to the measured shifts of 16 sites. In our tests that line put InSb itself at +0.47 mm/s, and not at zero. How well it ranks similar crystals hasn't been tested.", "Spin–orbit coupling is left out, which can move the gradients at and beside Sb. In our tests it moved some heavy elements' by next to nothing, and Bi's in Bi₂Se₃ by over half.", "The remaining notes are on the crystal's structure and ground state.", "The gap in r²SCAN is typically 20 to 30% too narrow, by our tests."], "caution": "The crystal's structure or ground state is in some doubt; see the notes after the results.", "structure": {"cell": {"a": 5.43, "b": 4.819, "c": 8.6}, "sites": [["Sb", "4c", 0.25, 0, 0.0664], ["O", "8e", 0.0473, 0.2205, 0.9224], ["F", "4d", 0.1326, 0.25, 0.25]], "relaxed_in": "r²SCAN", "starting_structure": "a calculated one from the Alexandria database"}, "values": {"sites": {"Sb": {"isomer_shift_mm_per_s": 6.9, "quadrupole_coupling_mm_per_s": 10.74, "Vzz_1e21_V_per_m2": -24.5, "asymmetry": 0.49, "Vzz_axis": "at 15° to its shortest bond (to O)"}}}, "ground_state": {"method": "r²SCAN", "program": "dft", "energy_above_hull_meV_per_atom": 132, "magnetic_order": "none"}, "notes_on_the_results": {"notes": ["By Löwdin's projections, Sb's valence shell holds 1.02 s and 1.66 p electrons, of which the p orbital along the axis of Vzz holds 0.57 electrons, and the two across it 0.54 each on average. These counts move charge from anions to cations, so they compare only between sites with like neighbours, and to about 0.03 electron. In our tests an imbalance of under 0.2 electron followed the gradient poorly. In a few test crystals an s electron was worth about −19 mm/s of shift, and a p electron +1.", "The remaining notes are on the crystal's structure and ground state.", "The crystal lies 132 meV per atom above another structure of this formula, one from our own calculations in space group P2_1/c, whose strongest bonds, judged by their lengths, form layers."]}, "run_times": {"this_property": ["r²SCAN single point with electric field gradients (16 atoms, 180 k-points): 13 s on 4 vCPUs (Intel Xeon).", "r²SCAN single point (16 atoms, 180 k-points): 19 s on 4 vCPUs (Intel Xeon).", "Together these used 2.1 vCPU-minutes."]}}